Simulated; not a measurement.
{"formula": "Cu3GaAl2Se6", "space_group": "C2", "property": "point defect", "of": {"defect": "Se vacancy", "site": ["Se", "4c", 0.0845, 0.1244, 0.1669]}, "method": {"name": "r²SCAN supercell at one k-point, searched from several starting structures in PBEsol, corrected for its size, and set against HSE06's band edges", "program": "VASP 6.6.1, with our DFT code for the band edges and the permittivity, and pydefect 0.10.1 for the correction", "known_error": "Seven anion vacancies' levels were 0.6 eV from measured ones on average; formation energies were 0.5 eV off for Schottky and Frenkel pairs, nearly all in halides, and a like calculation of neutral oxygen vacancies was 0.8 eV off."}, "notes": ["The remaining notes are on the crystal's structure and ground state.", "r²SCAN puts Cu's and Ag's filled d levels too high, so such a compound's gap is typically 0.6 to 1.1 eV too narrow, and can close."], "caution": "Some of these results are doubtful; see the notes after them.", "values": {"host_band_gap_eV": 1.91, "stable_charges": [2, 0, -1, -2], "transition_levels": [{"charges": "+2/0", "above_valence_band_eV": 0.35, "below_conduction_band_eV": 1.56}, {"charges": "0/-1", "above_valence_band_eV": 1.37, "below_conduction_band_eV": 0.54}, {"charges": "-1/-2", "above_valence_band_eV": 1.78, "below_conduction_band_eV": 0.14}], "formation_energy_with_fermi_level_at_valence_band_top_eV": {"+2": 1.5, "+1": 2.57, "0": 2.2, "-1": 3.58, "-2": 5.35}, "formation_energy_with_fermi_level_in_mid_gap_eV": 2.2, "growth_for_these_energies": {"favours_the_defect": "most", "chemical_potentials_from_elements_at_0_K_eV": {"Se": -0.91}, "in_equilibrium_with": ["elemental Cu", "solid CuAlSe₂ from the Materials Project", "solid GaSe from the Materials Project"]}, "opposite_growth": {"chemical_potentials_from_elements_at_0_K_eV": {"Se": 0.0}, "in_equilibrium_with": ["elemental Se"], "adds_to_formation_energy_eV": 0.91}, "unpaired_electrons": {"+2": 0, "0": 0, "-1": 1, "-2": 0}, "capture_of_a_carrier": {"charge_before": -1, "captures": "hole", "zero_phonon_line_eV": 1.37, "relaxation_energy_eV": 0.16, "mean_phonon_energy_meV": 23, "huang_rhys_factor": 7.0, "classical_barrier_to_nonradiative_capture_eV": 2.26, "emission_peak_if_radiative_eV": 1.21, "emission_width_at_300_K_eV": 0.22}}, "structure": {"cell": {"a": 7.919, "b": 11.061, "c": 12.521, "beta": 108.43}, "sites": [["Cu", "2a", 0, 0, 0], ["Cu", "2b", 0, 0.2517, 0.5], ["Cu", "4c", 0.1665, 0.5008, 0.3336], ["Cu", "4c", 0.1666, 0.75, 0.8328], ["Ga", "4c", 0.1668, 0.2505, 0.8337], ["Al", "2a", 0, 0.5005, 0], ["Al", "2b", 0, 0.7507, 0.5], ["Al", "4c", 0.1669, 1.0006, 0.3334], ["Se", "4c", 0.0822, 0.6245, 0.1665], ["Se", "4c", 0.0814, 0.8758, 0.6656], ["Se", "4c", 0.0834, 0.3765, 0.6662], ["Se", "4c", 0.0845, 0.1244, 0.1669], ["Se", "4c", 0.25, 0.3762, 0.0013], ["Se", "4c", 0.2495, 0.626, 0.5011]], "relaxed_in": "r²SCAN", "starting_structure": "a guess, made by putting other elements into another crystal's structure, and relaxing or resizing it with learned potentials"}, "ground_state": {"method": "r²SCAN", "program": "our DFT code", "energy_above_hull_meV_per_atom": 1, "magnetic_order": "none"}, "notes_on_the_results": {"notes": ["Charges from +2 to −2 were calculated, in a supercell of 72 atoms whose images lie 11.1 Å apart. There, at one mean-value k-point, away from Γ, VASP relaxed 15 defect structures with PBEsol, and then, with r²SCAN, the best at each charge that the defect held. A relaxation stops, often at its first step in the second functional, once it is predicted to gain under 4 meV more in the first or 8 meV in the second, and that gain is counted. One that runs out of steps may have up to 50 meV left. The size correction (after Kumagai and Oba) uses a static permittivity of 9.6 to 10.1 by axis. Of three sites it is on the one that is lowest at a charge of +2, by 0.01 and 0.04 eV in PBEsol. Its other charges were started only there, and on another site its levels may differ. Of the six sites that Se has, only three were calculated.", "Aligned by the mean electrostatic potential, HSE06's valence-band top lies 0.66 eV below r²SCAN's, and its conduction-band bottom 0.14 eV above r²SCAN's, whose gap is 1.12 eV with the supercell's settings. Unless it is said below, a deep level stays put while those edges move, so its depth changes by that edge's shift.", "The level (+2/0) takes more than one electron at once (negative U), and there the charge +1 lies 0.71 eV higher.", "At a charge of +2, one Al atom nearby moves 1.2 Å away from the site, and then has 3 Se at 2.34 to 2.38 Å and 2 Cu at 2.70 to 2.78 Å. At a charge of 0, one Cu atom nearby moves 1.0 Å towards the site, and then has 1 Cu at 2.47 Å, 3 Se at 2.64 to 2.83 Å, 1 Ga at 2.73 Å and 1 Al at 2.78 Å, while one other Cu atom moves 0.9 Å towards the site. At a charge of −1, with one unpaired electron and 59% of the atoms' spin on one Ga, two Cu, one Se and one Al, one Cu atom nearby moves 1.1 Å towards the site, and then has 1 Cu at 2.43 Å, 1 Al at 2.63 Å, 2 Se at 2.63 to 2.71 Å and 1 Ga at 2.70 Å, while one other Cu atom moves 1.0 Å towards the site. At a charge of −2, one Cu atom nearby moves 1.2 Å towards the site, and then has 1 Cu at 2.38 Å, 1 Al at 2.51 Å, 1 Ga at 2.60 Å and 2 Se at 2.60 to 2.83 Å, while one other Cu atom moves 1.2 Å towards the site.", "At a charge of −1 the defect can capture a hole from the valence-band top, which frees 1.37 eV. The atoms then move, by 2.6 amu^½ Å in mass-weighted distance, and give 0.16 eV to phonons, so the emission peaks at 1.21 eV. Of that relaxation, 0.04 eV is the correction for the cell's size, mostly for the ions' polarisation beyond it. The motion and its forces are only those within the cell. By the forces that set off that motion, the phonons' mean energy is 23 meV, and so the Huang–Rhys factor is 7.0. That makes the band 0.14 eV wide at half its height in the cold, and 0.22 eV at 300 K. The two states' parabolas cross 2.3 eV up, which is the classical barrier to capture without light. Any error in HSE06's gap passes into these energies. Stiff modes rule the phonons' mean energy, so the Huang–Rhys factor is a lower bound. In our tests in GaN, this method's emission peaks were 0.15 to 0.9 eV too low.", "That near the conduction-band bottom, and at so high a charge, (−1/−2) may not lie in the gap at all, given the error of the correction for the cell's size.", "The level (+2/0) lies inside r²SCAN's own valence band, and would leave the gap if it moved with that edge to HSE06's. The level (−1/−2) lies inside r²SCAN's own conduction band, and would leave the gap if it moved with that edge to HSE06's. Only the nearest neighbours are listed, so longer bonds may be left out."]}, "run_times": {"this_property": ["Our DFT code, r²SCAN single point (24 atoms, 24 k-points): 23 s on 4 vCPUs (AMD EPYC).", "Our DFT code, HSE06 single point with band energies (24 atoms, 45 k-points, bands at 1 k-point): 8.0 min on 32 vCPUs (AMD EPYC).", "Our DFT code, r²SCAN single point with band energies (24 atoms, 45 k-points, bands at 4 k-points): 18 s on 16 vCPUs (AMD EPYC).", "Our DFT code, r²SCAN DFPT Γ-point phonons, permittivity and Born charges with their ground state (24 atoms, 45 k-points, 192-point k-mesh for the density and further k-points of its own for the field's response): 12 min on 16 vCPUs (AMD EPYC).", "pydefect, finite-size charge corrections, 17 runs: 2 to 3 s each on 4 vCPUs, summing to 37 s.", "Its runs, timed or not, include those on the perfect crystal, and any on an element, but not those behind its hull of competing phases."]}}